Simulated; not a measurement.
{"material": "amorphous SiO₂/largely crystalline HfO₂ with an oxide layer of 75% Ba and 25% V", "family": "dipole layers between amorphous silica and largely crystalline hafnia", "design": {"dopant": "V", "codopant": "Ba", "share": 75}, "added_cations_1e14_per_cm2": {"Ba": 5.44, "V": 1.81}, "method": "Learned potentials made this structure. NEP89 quenched the two films, and PET-MAD relaxed them, and then, with every mass set to 25 u, melted the middle of the stack at 5000 K, held it at 3200 K for 4.5 ps, cooled it to 1400 K in 9 ps and then to 100 K, and relaxed it. r²SCAN at 500 eV (PAW, Γ point, dipole correction) then relaxed it for up to 12 steps, towards 0.12 eV/Å. Atoms tagged 0 stayed where the potentials put them, and those tagged 2 moved as one body. The undoped stacks' and crystalline oxides' values were calculated beforehand in the DFT code, with the same PAW files. A threshold shift is the vacuum step of a blank, which is the same stack with a layer of HfO₂, less this stack's.", "check_against_measurements": "This method missed its check: for six elements, differences between mean shifts were 0.32 V off, where 0.25 was allowed and predicting no change gives 0.44. That supports a large change's direction, and not its size. The other quantities are unchecked. No measured shift was compared for Ba. No measured shift was compared for V.", "limits": "There is no silicon channel, gate metal or fixed charge, and the layer was put at the interface by hand. The potentials have no explicit long-range electrostatics. PET-MAD's energies favour large dipoles more than r²SCAN's do, so it probably exaggerates differences between layers. The slab's free faces can set its gap. The melt's height is fixed by an assumed volume for each oxide, which the added thickness mostly repeats.", "note": "This is one small glass. Its step scatters from glass to glass by 0.6 to 1.2 V, depending on the layer, so only the mean of many is a prediction. A state's shares are as the DFT code divides it among the atoms, and another division would give other shares.", "zero_of_the_shifts": "The blank only adds HfO₂ to HfO₂, which should shift nothing, yet its vacuum step lies 0.26 ± 0.05 V from that of the stack with no layer, for an unknown cause. So the zero of these shifts is unsure by about that much, and those from the blank were mostly more negative than the measured ones.", "threshold_shift_of_all_cells_V": {"mean": -1.229, "standard_error": 0.091, "cells": 128, "mean_from_the_stack_with_no_layer": -0.965}, "r2SCAN": {"vacuum_step_hafnia_less_silica_eV": -1.369, "slab_gap_eV": 1.133, "highest_filled_state_shares": {"O": 0.93, "Si": 0.07, "Hf": 0.0, "Ba": 0.0, "V": 0.0}, "lowest_empty_state_shares": {"O": 0.29, "Si": 0.02, "Hf": 0.0, "Ba": 0.0, "V": 0.69}, "threshold_shift_V": 0.004, "largest_force_left_eV_per_angstrom": 0.109, "dopants": {"Ba": {"effective_coordination_number": 6.16, "oxygen_bond_angstrom": 2.748, "share_of_its_oxygens_on_Si": 0.43, "share_of_its_oxygens_on_Hf": 0.57}, "V": {"effective_coordination_number": 3.41, "oxygen_bond_angstrom": 1.683, "share_of_its_oxygens_on_Si": 0.29, "share_of_its_oxygens_on_Hf": 0.14}}, "Si_O_Si_bridges": 44, "oxygens_on_one_Si": 9, "O_O_bonds": 0}, "structure_from_the_learned_potentials": {"cell_angstrom": [10.5, 10.5, 30.0], "elements": "O O O O O Si Si O Si Si Si Si O O O O O O Si O O O Si O Si Si O Si Si O O O O O O Si O O O O Si O O O O Si Si Si O O O Si Si Si O O O O O O O Si O O O Si O O Si Si O O Hf O O O Hf Hf O O O O Hf O O Hf O O Hf O Hf O O O Hf O O O O O Hf Hf O O O O O O O Hf O O O O O O O Hf Hf Hf Hf O O O O O Hf O O Hf Hf O O Hf Hf O O Hf Hf O Hf Hf O O Ba Ba Ba O V Ba O O O O O O O Ba V O O Ba O", "tags": "0001110111010010110000111011001110100011000101001010110000100111100011111221121121211121112222111222211222222112111211222111222222121121121112211111111111111111111", "positions_angstrom": [[0.65, 7.372, 8.777], [7.923, 1.244, 9.006], [8.606, 9.774, 5.993], [2.426, 2.906, 13.022], [3.984, 8.93, 8.747], [8.154, 6.675, 10.009], [7.054, 9.508, 6.436], [7.155, 6.474, 11.265], [8.155, 2.837, 9.374], [6.517, 5.832, 12.58], [3.577, 5.791, 7.368], [1.484, 1.589, 13.397], [9.646, 9.429, 8.3], [1.666, 3.479, 5.441], [9.029, 8.025, 10.313], [0.365, 2.667, 7.539], [1.1, 4.799, 10.656], [2.852, 6.836, 11.127], [6.63, 6.561, 7.171], [2.725, 1.775, 7.062], [2.504, 6.864, 6.769], [7.392, 6.573, 8.616], [6.781, 7.165, 15.327], [2.606, 2.021, 10.559], [6.431, 2.818, 11.881], [6.426, 0.661, 8.743], [5.592, 0.265, 10.088], [10.049, 4.47, 10.9], [10.016, 9.482, 6.732], [9.395, 3.806, 5.668], [9.5, 3.01, 10.333], [9.198, 5.469, 9.986], [4.989, 8.513, 11.309], [0.58, 0.2, 6.549], [5.483, 6.234, 15.642], [1.262, 1.297, 7.552], [8.175, 3.65, 7.981], [7.003, 2.709, 5.742], [6.873, 3.204, 10.344], [6.603, 4.236, 12.717], [0.353, 3.848, 6.392], [1.536, 0.612, 8.981], [5.041, 6.431, 7.46], [3.178, 10.157, 11.048], [3.737, 4.37, 6.622], [4.002, 7.47, 12.07], [5.783, 1.675, 6.051], [3.136, 2.977, 6.057], [9.67, 4.712, 12.473], [4.432, 2.27, 5.324], [3.469, 9.196, 16.295], [7.929, 3.869, 6.395], [2.569, 5.432, 10.359], [1.822, 0.454, 10.576], [6.676, 9.743, 8.008], [6.801, 7.912, 6.266], [5.627, 1.62, 7.686], [6.175, 0.134, 5.609], [7.168, 1.584, 12.532], [0.434, 5.36, 7.009], [0.163, 8.031, 6.316], [10.37, 8.602, 9.487], [0.644, 9.508, 10.554], [5.04, 1.728, 19.014], [4.991, 6.313, 12.741], [0.928, 6.899, 7.222], [2.892, 5.455, 8.799], [7.207, 5.324, 6.284], [4.395, 9.546, 10.089], [3.323, 2.935, 11.614], [4.822, 2.463, 12.076], [3.374, 8.142, 13.402], [4.005, 7.697, 15.243], [1.519, 0.073, 22.663], [10.263, 8.178, 24.673], [3.425, 4.146, 20.47], [6.534, 8.087, 19.564], [3.266, 1.49, 23.147], [0.222, 9.58, 20.279], [1.462, 2.704, 19.737], [6.767, 0.12, 24.618], [5.186, 9.472, 19.073], [10.264, 6.738, 23.15], [5.979, 8.531, 14.88], [9.849, 4.081, 20.141], [5.199, 5.236, 20.486], [5.014, 7.853, 22.86], [3.32, 1.088, 21.049], [1.444, 0.798, 20.34], [6.894, 1.443, 21.112], [5.015, 9.326, 24.248], [8.526, 5.324, 22.664], [3.265, 0.121, 24.619], [8.512, 7.85, 22.862], [1.255, 4.642, 20.575], [2.362, 2.6, 16.962], [0.527, 0.197, 16.416], [6.761, 8.179, 24.676], [5.015, 2.604, 22.856], [6.767, 5.369, 24.619], [5.016, 4.076, 24.247], [3.161, 6.217, 18.134], [8.684, 1.602, 16.152], [10.268, 5.37, 24.623], [3.266, 5.371, 24.621], [3.266, 8.18, 24.674], [8.526, 0.073, 22.664], [1.518, 5.323, 22.664], [10.268, 0.118, 24.621], [1.46, 7.914, 20.498], [8.245, 8.961, 18.898], [8.516, 2.602, 22.861], [6.583, 6.706, 21.034], [1.899, 7.791, 18.616], [4.14, 4.399, 17.921], [1.515, 7.851, 22.863], [7.943, 7.289, 16.368], [2.728, 0.59, 16.488], [3.264, 6.741, 23.148], [6.763, 6.74, 23.15], [1.516, 9.326, 24.249], [2.374, 0.541, 18.588], [6.844, 9.472, 20.96], [4.532, 1.278, 15.903], [5.02, 0.077, 22.663], [10.267, 2.929, 24.671], [8.516, 9.325, 24.249], [6.764, 2.93, 24.672], [1.518, 2.601, 22.859], [1.518, 4.075, 24.248], [8.656, 10.353, 20.417], [3.268, 2.929, 24.673], [1.534, 5.182, 18.705], [3.363, 2.791, 18.808], [6.765, 1.492, 23.148], [0.164, 6.564, 20.925], [10.061, 1.424, 21.102], [8.519, 4.075, 24.248], [5.218, 0.385, 20.488], [8.461, 1.473, 19.147], [8.294, 2.964, 20.553], [10.267, 1.488, 23.147], [5.017, 5.326, 22.662], [2.363, 0.674, 14.368], [4.085, 3.865, 15.399], [6.544, 0.412, 17.147], [4.847, 0.107, 13.415], [3.597, 4.428, 11.108], [9.306, 5.595, 14.013], [10.259, 8.094, 16.928], [7.459, 6.38, 13.878], [2.851, 6.358, 16.189], [9.412, 4.629, 15.312], [6.715, 4.059, 20.141], [5.021, 6.652, 18.982], [3.075, 6.795, 21.014], [10.285, 6.85, 14.269], [8.972, 10.454, 11.908], [9.842, 0.768, 15.3], [9.158, 9.962, 14.528], [0.083, 1.954, 14.15], [10.363, 3.289, 17.533], [0.989, 0.879, 12.011]]}, "structure_after_r2SCAN": {"cell_angstrom": [10.5, 10.5, 30.0], "elements": "O O O O O Si Si O Si Si Si Si O O O O O O Si O O O Si O Si Si O Si Si O O O O O O Si O O O O Si O O O O Si Si Si O O O Si Si Si O O O O O O O Si O O O Si O O Si Si O O Hf O O O Hf Hf O O O O Hf O O Hf O O Hf O Hf O O O Hf O O O O O Hf Hf O O O O O O O Hf O O O O O O O Hf Hf Hf Hf O O O O O Hf O O Hf Hf O O Hf Hf O O Hf Hf O Hf Hf O O Ba Ba Ba O V Ba O O O O O O O Ba V O O Ba O", "tags": "0001110111010010110000111011001110100011000101001010110000100111100011111221121121211121112222111222211222222112111211222111222222121121121112211111111111111111111", "positions_angstrom": [[0.65, 7.372, 8.777], [7.923, 1.244, 9.006], [8.606, 9.774, 5.993], [2.49, 2.895, 12.965], [3.978, 8.945, 8.664], [8.194, 6.652, 9.983], [7.054, 9.508, 6.436], [7.192, 6.403, 11.221], [8.164, 2.834, 9.369], [6.588, 5.805, 12.562], [3.577, 5.791, 7.368], [1.541, 1.591, 13.322], [9.646, 9.429, 8.3], [1.666, 3.479, 5.441], [9.037, 8.017, 10.304], [0.365, 2.667, 7.539], [1.153, 4.702, 10.645], [2.864, 6.756, 11.131], [6.63, 6.561, 7.171], [2.725, 1.775, 7.062], [2.504, 6.864, 6.769], [7.392, 6.573, 8.616], [6.883, 7.16, 15.242], [2.756, 1.924, 10.545], [6.502, 2.813, 11.898], [6.426, 0.661, 8.743], [5.59, 0.236, 10.08], [10.086, 4.454, 10.863], [10.016, 9.482, 6.732], [9.395, 3.806, 5.668], [9.518, 3.002, 10.306], [9.272, 5.475, 9.936], [5.012, 8.427, 11.209], [0.58, 0.2, 6.549], [5.673, 6.15, 15.605], [1.262, 1.297, 7.552], [8.175, 3.65, 7.981], [7.003, 2.709, 5.742], [6.901, 3.218, 10.354], [6.67, 4.213, 12.761], [0.353, 3.848, 6.392], [1.536, 0.612, 8.981], [5.041, 6.431, 7.46], [3.185, 10.051, 11.021], [3.737, 4.37, 6.622], [4.038, 7.41, 12.016], [5.783, 1.675, 6.051], [3.136, 2.977, 6.057], [9.707, 4.721, 12.429], [4.432, 2.27, 5.324], [3.344, 8.959, 16.137], [7.929, 3.869, 6.395], [2.606, 5.362, 10.352], [1.866, 0.409, 10.556], [6.676, 9.743, 8.008], [6.801, 7.912, 6.266], [5.627, 1.62, 7.686], [6.175, 0.134, 5.609], [7.253, 1.576, 12.522], [0.434, 5.36, 7.009], [0.163, 8.031, 6.316], [10.375, 8.597, 9.48], [0.669, 9.483, 10.544], [5.202, 1.386, 18.82], [5.056, 6.289, 12.725], [0.928, 6.899, 7.222], [2.892, 5.455, 8.799], [7.207, 5.324, 6.284], [4.4, 9.496, 10.023], [3.417, 2.89, 11.589], [4.906, 2.452, 12.106], [3.407, 8.082, 13.339], [4.075, 7.52, 15.132], [1.652, -0.312, 22.453], [10.396, 7.793, 24.463], [3.544, 3.725, 20.466], [6.726, 7.745, 19.375], [3.399, 1.104, 22.936], [0.35, 9.244, 20.066], [1.592, 2.372, 19.563], [6.9, -0.266, 24.407], [5.406, 9.166, 18.819], [10.397, 6.353, 22.939], [5.99, 8.464, 14.785], [10.006, 3.738, 19.938], [5.319, 4.878, 20.197], [5.148, 7.467, 22.649], [3.457, 0.72, 20.807], [1.561, 0.462, 20.121], [7.055, 1.067, 20.895], [5.148, 8.94, 24.038], [8.659, 4.939, 22.453], [3.398, -0.265, 24.409], [8.645, 7.465, 22.651], [1.431, 4.283, 20.428], [2.689, 2.441, 16.877], [0.55, 0.322, 16.304], [6.894, 7.793, 24.466], [5.148, 2.219, 22.646], [6.9, 4.984, 24.408], [5.148, 3.69, 24.036], [3.305, 6.022, 18.035], [8.683, 1.711, 16.024], [10.401, 4.984, 24.413], [3.398, 4.985, 24.411], [3.399, 7.795, 24.463], [8.659, -0.313, 22.453], [1.651, 4.937, 22.454], [10.4, -0.267, 24.411], [1.547, 7.576, 20.353], [8.45, 8.649, 18.742], [8.649, 2.216, 22.651], [6.714, 6.32, 20.808], [1.981, 7.502, 18.455], [4.435, 4.179, 18.126], [1.648, 7.466, 22.652], [8.053, 7.417, 16.241], [2.86, 0.437, 16.308], [3.397, 6.355, 22.938], [6.896, 6.354, 22.939], [1.649, 8.94, 24.038], [2.465, 0.234, 18.366], [6.971, 9.1, 20.783], [4.7, 0.979, 15.72], [5.153, -0.308, 22.452], [10.4, 2.543, 24.46], [8.649, 8.939, 24.038], [6.897, 2.544, 24.462], [1.651, 2.216, 22.649], [1.651, 3.689, 24.038], [8.779, 10.032, 20.23], [3.401, 2.544, 24.462], [1.772, 4.854, 18.579], [3.546, 2.474, 18.781], [6.898, 1.106, 22.937], [0.278, 6.211, 20.735], [10.186, 1.082, 20.896], [8.652, 3.689, 24.037], [5.374, 0.02, 20.272], [8.602, 1.123, 18.936], [8.453, 2.619, 20.347], [10.4, 1.103, 22.936], [5.15, 4.94, 22.452], [2.415, 0.622, 14.246], [4.521, 3.67, 15.471], [6.759, 0.072, 16.941], [4.94, 0.005, 13.268], [3.68, 4.367, 11.037], [9.439, 5.67, 13.947], [10.421, 8.173, 16.836], [7.565, 6.403, 13.801], [3.084, 6.041, 16.074], [9.618, 4.778, 15.288], [6.859, 3.7, 19.962], [5.168, 6.456, 18.786], [3.176, 6.411, 20.76], [10.392, 6.958, 14.095], [9.012, 10.419, 11.861], [9.833, 0.849, 15.2], [9.128, 10.017, 14.487], [0.151, 2.001, 14.072], [10.628, 3.162, 17.361], [1.01, 0.899, 11.941]]}, "run_times": ["melt and quench of 2 cells with the learned potential PET-MAD, 64 runs (163 atoms): 2,195 to 5,053 s each on 4 vCPUs (AMD EPYC, Intel Xeon).", "r²SCAN relaxation, 128 runs (163 atoms): 127 to 901 s each on 16 vCPUs (AMD EPYC, Intel Xeon).", "HSE06 single point, 4 runs (163 atoms): 440 to 866 s each on 16 vCPUs (AMD EPYC, Intel Xeon)."]}